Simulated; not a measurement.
{"formula": "FeCoNiIr", "space_group": "Pmmm", "property": "magnetic moments under pressure", "method": {"name": "r²SCAN, from cells of slightly less and more volume with the shape and atoms relaxed, at 0 K", "program": "dft", "known_error": "In our tests of r²SCAN on three strongly magnetic metals, the net moment's fall with pressure was within 12% of the measured one in two of them, but three times too small in YFe₂, and in 29 crystals whose d ln m/d ln V was 1 or more, another meta-GGA found no magnetic order in half, and typically differed by a factor of two in the rest."}, "notes": ["The values leave out spin–orbit coupling.", "The remaining notes are on the crystal's structure and ground state.", "r²SCAN puts the magnetic metals Cr, Fe and Co too low in energy beside many of their compounds, so one that has been made can seem unstable, most of all where that element is among its competing phases.", "r²SCAN can give a metal moments that are too large, or that the real one lacks, and can choose the wrong order."], "structure": {"cell": {"a": 3.565, "b": 3.703, "c": 3.661}, "sites": [["Fe", "1a", 0, 0, 0], ["Co", "1f", 0.5, 0.5, 0], ["Ni", "1d", 0.5, 0, 0.5], ["Ir", "1g", 0, 0.5, 0.5]], "relaxed_in": "r²SCAN", "starting_structure": "a calculated one from the Alexandria database"}, "values": {"log_moment_slope_with_log_volume": 0.9, "hydrostatic_bulk_modulus_GPa": 218}, "ground_state": {"method": "r²SCAN", "program": "dft", "energy_above_hull_meV_per_atom": 45, "magnetic_order": "ferromagnetic"}, "notes_on_the_results": {"notes": ["With 2% less and more volume (steps of 0.02 in ln V), and the shape and atoms relaxed, in the same magnetic order, the pressure changes by +4.59 and −4.15 GPa, which is a bulk modulus of 218 GPa. Each 1% of volume changes a by 0.23%, b by 0.45% and c by 0.32%.", "The integral of the spin density's size, which is 1.74 μB per atom, changes by −1.79% when squeezed and by +1.79% when stretched, so d ln m/d ln V is 0.90. The net moment changes by −0.110 and +0.111 μB per formula unit."]}, "run_times": {"this_property": ["r²SCAN relaxation in a fixed cell, 6 runs (4 atoms, 4,368 k-points, spin-polarised, 1 step): 11 to 35 s each on 16 vCPUs, summing to 2.1 min."]}}